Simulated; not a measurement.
{"film": "amorphous In–Ga–Zn oxide (In:Ga:Zn = 1:2:1)", "defect": "one added H", "method": "Plane-wave PAW DFT in VASP 6.6.1, with the potentials In_d, Ga_d_GW, Zn, O and H, at 450 eV, in a periodic amorphous cell of about 72 metal atoms, made self-consistent at the one k-point (¼, ¼, ¼). Each run begins with a rough one in PBEsol, which in a charged cell gives a BRMIX warning, as it starts from neutral atoms. Every run is a single point at a structure that r²SCAN relaxed in our DFT code, in a cell that a learned potential had quenched. A defect's structure is a minimum from a search about one site. It needn't be the lowest there, nor its charge the stable one. The cell has one defect for about 100 O, and a uniform background cancels any charge. Its O are matched to the perfect film's by the least movement, which also names any vacant site, and a distance from the defect is from the nearest of that site and its H. r²SCAN and LAK are meta-GGAs, and HSE06 is a screened hybrid. A shift is a core electron's binding energy, as XPS sees it, less its element's mean in the perfect cell. An initial-state shift has no hole, and is that of the depth of r²SCAN's 1s level, for the metals too. A shift with the hole comes from the cost in total energy of taking an electron from one atom's O 1s, In 3d, Ga 2p or Zn 2p shell and out of the cell, while the valence electrons relax, without spin, and the atoms and the other core electrons are held. That cost less the 1s level's depth is set against its mean over eight O, or two atoms of that metal, drawn at random from the perfect cell, and the difference is added to the initial-state shift. A defect's cell is aligned with the perfect one on the levels of the half of the atoms that lie furthest from the defect. The atoms described are any hydroxyl's O, the nearest metal to any H on metal and, where electrons are trapped, the nearby metal or pair of metals whose spheres gain most s electrons in r²SCAN. Beside an H, those must also match the metals that hold the electrons in our DFT code. If that leaves no O or no metal, the most changed one is added, which is that within 4 Å whose 1s level the defect moves most, up or down. In, Ga and Zn count as bonded to O within 2.65, 2.35 and 2.5 Å, and to H within 2.45, 2.2 and 2.25, and H to O within 1.3.", "film's_making": "The film is modelled by 8 cubic, periodic and stoichiometric cells of 171 atoms, with no surface and no hydrogen of their own. A learned potential cooled each from a melt, at 10 K/ps from 1,900 to 700 K, at no pressure. r²SCAN relaxed the cells to zero pressure, though a cube keeps a shear stress of about 1 GPa, and aged them: it put a vacancy (neutral, and +2) or a proton at each O, or a hydride beside each metal atom, relaxed, undid that and relaxed again, and kept any form that was over 0.04 eV lower with no O–O or metal–metal bond. A wider search can still find lower ones. A sputtered or ALD film isn't made so, and its structure may differ.", "known_errors": "An initial-state shift can have the wrong sign beside a defect: in our first 450 or so defects, r²SCAN's hole added 0.4 to 1.0 eV at a hydroxyl, and took 0.3 to 1.0 eV from a metal with trapped electrons, 0.2 ± 0.1 from a hydride's metal and 0.1 ± 0.2 from an O beside a vacancy. Beside a charged defect that was alone, with no free carriers, the shifts would be roughly 0.2 eV higher for each positive charge and lower for each negative one, which can be 100% of them, and that isn't added. The few drawn atoms leave the zero of the shifts with a hole unsure by about 0.04 eV, or 8% of a shift of 0.5 eV. In five defects' cells, a cutoff of 600 eV or four k-points moved r²SCAN's shifts by at most 0.01 eV, or 2% of their mean size. Between gases, such shifts were within about 5% of those of PySCF with all electrons, though each metal had only two or three gases. No larger cell was tried, and no second code has repeated a film.", "lab_check": "Against hydroxyls' measured O 1s shifts in eight crystalline hydroxides and oxyhydroxides, r²SCAN's were 14% (0.16 eV) off on average, mostly too small, which passes our bar of 25%. LAK's and HSE06's were 12% off. In amorphous InGaZnO₄, ZnGa₂O₄ and ZnAl₂O₄, seven separations of O 1s from a metal's line, less the same in that metal's own oxide, were 92% (0.23 eV) off in r²SCAN, which misses that bar, though the sources themselves scatter by 0.1 to 0.3 eV. The shifts of metal–metal bonds in GaSe and InSe had the right sign and were 33% too small, but are too few for a test. No shift at a vacancy or a hydride was checked.", "series": "XPS shifts: added H atoms in amorphous In–Ga–Zn oxide (In:Ga:Zn = 1:2:1)", "cell": {"name": "cell 3, site 106", "atoms_with_no_defect": "In18 Ga36 Zn18 O99", "side_Å": 12.83, "film's_density_g/cm³": 5.66}, "charge": "−1", "hydrogen_is": "H on metal", "atoms_within_4_Å_of_the_defect_or_described_below,_by_their_numbers_in_this_cell,_xyz_in_Å": "H 171: 0.00 0.00 0.00; Zn 68: 0.54 0.79 1.30; In 8: 0.76 -1.09 -1.39; O 156: -1.61 1.47 -0.81; O 108: 2.09 -1.55 0.25; O 97: -0.48 -2.55 -0.42; O 131: -0.15 -1.49 2.36; O 106: 1.24 2.52 0.18; In 2: 0.10 2.33 -1.64; Ga 36: -2.23 0.05 -1.77; O 72: 1.37 0.76 -2.40; In 13: -1.83 -1.92 1.14; O 103: -0.72 1.58 2.49; O 144: -0.94 -0.85 -2.81; O 111: 2.26 0.65 2.19; Ga 34: 1.29 -2.46 1.72; O 86: -3.09 -1.14 -0.67; O 166: -2.90 -0.37 1.95; Ga 22: 3.07 2.30 0.20; Ga 20: 3.48 -0.72 1.52; In 15: -2.40 2.99 0.54; O 76: 2.05 -2.34 -2.46", "about_this_form": ["This form came from a search for H on metal, which usually isn't the lowest at this charge: in r²SCAN a hydroxyl beside a metal–metal bond is often lower."], "atoms": [{"line": "O 1s of atom 156", "is": "the most changed O within 4 Å", "neighbours_(and_how_many_O_each_metal_has)": "Ga at 1.82 Å (4 O), In at 2.09 Å (6 O), In at 2.18 Å (5 O)", "from_the_defect_Å": 2.33, "in_the_perfect_film": "Ga at 1.91 Å (4 O), Zn at 2.19 Å (5 O), In at 2.19 Å (6 O), In at 2.29 Å (6 O)", "moved_from_there_Å": 1.39, "initial-state_shift_in_r²SCAN_eV": -0.53, "of_which_the_change_from_the_perfect_film_eV": -0.77, "shift_with_the_hole_eV": {"r²SCAN": -0.57, "LAK": -0.58, "HSE06": -0.58}}, {"line": "Zn 2p of atom 68", "is": "the nearest metal to an H on metal", "neighbours": "O at 1.91, 1.94 and 2.18 Å; H at 1.61 Å; nearest metal Ga at 3.14 Å", "from_the_defect_Å": 1.61, "in_the_perfect_film": "O at 1.94, 1.97, 2.19, 2.25 and 2.35 Å; nearest metal Ga at 3.19 Å", "moved_from_there_Å": 0.15, "initial-state_shift_in_r²SCAN_eV": 0.17, "of_which_the_change_from_the_perfect_film_eV": -0.12, "shift_with_the_hole_eV": {"r²SCAN": -0.1, "LAK": -0.1, "HSE06": -0.12}}], "other_atoms_within_4_Å": {"columns": "the atom (and its neighbours), its distance from the defect in Å, its initial-state shift in r²SCAN, and the change in that from the perfect film, in eV", "rows": ["In 8 (5 O and 1 H, was 6 O) 1.92 -0.30 0.10", "O 108 (In2Ga2) 2.62 -0.35 -0.31", "O 97 (In2Ga) 2.63 -0.46 -0.07", "O 131 (InGaZn, was InGaZn2) 2.80 -0.17 -0.38", "O 106 (InGa2Zn) 2.81 -0.06 -0.13", "In 2 (6 O) 2.85 -0.50 -0.24", "Ga 36 (4 O) 2.85 -0.11 -0.43", "O 72 (In3Zn) 2.86 -0.21 0.13", "In 13 (6 O) 2.89 -0.13 -0.07", "O 103 (Ga2Zn, was InGa2Zn) 3.04 -0.27 -0.49", "O 144 (InGaZn2) 3.08 0.28 0.19", "O 111 (Ga2Zn) 3.21 -0.26 -0.09", "Ga 34 (4 O) 3.27 -0.46 -0.19", "O 86 (InGa2) 3.36 -0.17 -0.10", "O 166 (In2Ga2) 3.51 -0.10 -0.10", "Ga 22 (4 O) 3.84 -0.27 0.00", "Ga 20 (6 O) 3.86 -0.59 -0.09", "In 15 (5 O, was 6 O) 3.87 0.06 -0.22", "O 76 (In2GaZn) 3.96 -0.28 0.01"]}, "initial-state_shifts_in_r²SCAN_of_the_cell's_99_O": {"mean_change_from_the_perfect_film_of_the_12_within_4_Å_eV": -0.17, "greatest_eV": {"here": 0.85, "at_the_same_sites_in_the_perfect_film": 0.86}, "number_over_+0.8_eV": {"here": 1, "at_the_same_sites_in_the_perfect_film": 1}}, "rough_addition_to_the_shifts_beside_the_defect_if_it_were_alone,_with_no_background_or_free_carriers,_as_a_point_charge_in_the_film's_calculated_static_permittivity_eV": -0.21, "mean_seconds_for_one_hole_on_16_vCPUs,_with_the_last_two_starting_from_r²SCAN's_orbitals": {"the start in PBEsol": 253, "r²SCAN": 377, "LAK": 356, "HSE06": 2578}, "run_times": ["r²SCAN ground state, with core levels and field gradients, in VASP, 2 runs (171 to 172 atoms): 574 to 829 s each on 16 vCPUs (Intel Xeon).", "single points with a core hole in r²SCAN, then LAK, then HSE06, in VASP, 2 runs (172 atoms): 3,063 to 4,070 s each on 16 vCPUs (Intel Xeon).", "LAK ground state, with core levels and field gradients, in VASP (172 atoms): 1,162 s on 16 vCPUs (AMD EPYC).", "HSE06 ground state, with core levels and field gradients, in VASP (172 atoms): 3,730 s on 16 vCPUs (AMD EPYC)."]}